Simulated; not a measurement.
{"formula": "WB", "space_group": "I4_1/amd", "property": "surface energy and work function", "of": {"face": "(1 0 1)", "terminations": ["B, with B at 0.19 Å beneath it as cut", "W, with B at 0.32 Å beneath it as cut"]}, "method": {"name": "r²SCAN on a slab", "program": "dft", "known_error": "In our r²SCAN tests, work functions were 0.2 eV too low on average and up to 0.7 (37 faces of 16 crystals), and five elements' mean surface energies within 21% of measurement; compounds' are untested."}, "notes": ["The surface stress is rough: in our test on one face of a metal, it went from 0.8 to 1.9 N/m with the mesh and the thickness.", "The cut breaks 40.9 W–B (2.32 to 2.48 Å), 33.5 W–W (2.85 to 3.13 Å) and 3.7 B–B (1.89 Å) bonds per nm², for the two new faces together.", "The slab's two sides differ, so its energy and stress are their means, and any pair of numbers is in the order of the terminations.", "The slab is bare and stoichiometric. A learned potential (PET-OMat) chose its cut and starting positions, from which r²SCAN relaxed it, with its middle held. A reconstruction may have been missed, and no other thickness was tried.", "The values leave out spin–orbit coupling."], "values": {"mean_surface_energy_J_per_m2": 3.68, "work_function_eV": [4.85, 4.57], "mean_tensile_surface_stress_averaged_over_directions_N_per_m": 4.3, "outer_atoms_move_out_from_slab_middle_A": [{"B": -0.14}, {"W": -0.17}]}, "structure": {"origin_choice": 2, "cell": {"a": 3.129, "c": 16.891}, "sites": [["W", "8e", 0, 0.25, 0.0719], ["B", "8e", 0, 0.25, 0.2188]], "relaxed_in": "r²SCAN", "starting_structure": "a measured one from the Crystallography Open Database", "slab": {"atoms": 32, "thickness_A": 12.3, "surface_cell": {"a": 3.13, "b": 8.73, "gamma": 100.3}}}, "ground_state": {"method": "r²SCAN", "program": "dft", "energy_above_hull_meV_per_atom": 0, "magnetic_order": "none"}, "notes_on_the_results": {"notes": ["Another cut of this face gives 3.6 J/m², as the mean of its two sides."]}, "run_times": {"this_property": ["The learned potential PET-OMat, screening and relaxations of candidate slabs, 4 runs (at most 112 atoms): from 21 s (1 face) to 2.6 min (12 faces) on 16 vCPUs, summing to 4.6 min.", "r²SCAN relaxation in a fixed cell, 4 runs (cell with vacuum): from 42 s (16 atoms, 144 k-points, 6 steps) to 11 min (64 atoms, 30 k-points, 5 steps) on 16 vCPUs (AMD EPYC), summing to 18 min.", "r²SCAN single point, 5 runs: from 13 s (16 atoms, 324 k-points, cell with vacuum) to 3.8 min (64 atoms, 63 k-points, cell with vacuum) on 16 vCPUs, summing to 6.8 min.", "r²SCAN single point, 3 runs (8 atoms): from 32 s (2,592 k-points) to 39 s (2,772 k-points) on 4 vCPUs (AMD EPYC), summing to 1.8 min.", "Together these used 8.0 vCPU-hours.", "These runs were for 4 cuts of its faces together."]}}